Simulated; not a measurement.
{"formula": "Ba2AgAlS4", "space_group": "P2_1/c", "property": "refractive index and optical absorption", "method": {"name": "r²SCAN+rVV10 by independent particles, moved to HSE06's gap, without excitons, local fields, phonons or spin–orbit coupling", "program": "dft", "known_error": "In our tests on 54 crystals with direct gaps over 1.2 eV, it missed the refractive index measured below the gap by 3% on average, while Abbe numbers were about a quarter too high, and absorption near the edge was often only half the measured."}, "notes": ["The onsets share the error of HSE06's gap. In our tests on 80 compounds of Cu or Ag, HSE06 missed the measured gap by 0.35 eV on average, and was usually too narrow.", "The remaining notes are on the crystal's structure and ground state.", "r²SCAN+rVV10 puts Cu's and Ag's filled d levels too high, so such a compound's gap is typically 0.6 to 1.1 eV too narrow, and can close."], "structure": {"cell": {"a": 8.248, "b": 7.039, "c": 14.563, "beta": 106.54}, "sites": [["Ag", "4e", 0.1877, 0.2322, 0.1246], ["Ba", "4e", 0.0612, 0.2186, 0.3765], ["Ba", "4e", 0.4422, 0.715, 0.1363], ["Al", "4e", 0.3048, 0.7357, 0.3645], ["S", "4e", 0.1247, 0.7432, 0.9569], ["S", "4e", 0.2444, 0.5304, 0.755], ["S", "4e", 0.2525, 0.018, 0.7686], ["S", "4e", 0.4216, 0.2423, 0.5467]], "relaxed_in": "r²SCAN+rVV10", "starting_structure": "a guess, made by putting other elements into another crystal's structure, and relaxing or resizing it with learned potentials"}, "values": {"refractive_index_at_long_wavelengths": 2.24, "electronic_permittivity": 5.03, "refractive_index_at_589_nm": 2.34, "refractive_index_at_589_nm_by_polarisation": {"along b": 2.28, "nearly perpendicular to the ab plane": 2.35, "at 5° from a": 2.39}, "birefringence_at_long_wavelengths": 0.087, "birefringence_at_589_nm": 0.103, "abbe_number": 18, "onset_of_direct_absorption_at_1_per_μm_eV": 3.59, "onset_above_band_gap_eV": 0.57, "onset_of_direct_absorption_at_10_per_μm_eV": 4.12, "direct_absorption_at_589_nm_per_μm": 0, "efficiency_of_an_ideal_solar_cell_0.5_μm_thick_by_direct_absorption_percent": 0.9}, "ground_state": {"method": "r²SCAN+rVV10", "program": "dft", "energy_above_hull_meV_per_atom": 0, "magnetic_order": "none"}, "notes_on_the_results": {"notes": ["Every transition is moved up by 0.61 eV, which makes the least direct gap 3.02 eV, as in HSE06. That is also its band gap.", "The transition across r²SCAN+rVV10's least direct gap, at Γ, is forbidden or nearly so: its Kane energy 2|p|²/m is under 0.01 eV. The first transition at that point whose mean Kane energy is 1 eV or more lies 0.56 eV higher.", "Direct absorption that is under 1 per μm, but can still matter in a thick piece, begins at the least direct gap of 3.02 eV.", "Some polarisation reaches 1 per μm at 3.57 eV, and at 3.68 eV all of them do, a spread of 0.11 eV. The first polarisation lies at 16° from c and the last at 40° from a, 82° apart.", "Up to 10 eV, the mean ε₂, smoothed by 0.1 eV, has a peak of 7.7 at 7.4 eV.", "Sunlight (AM1.5G) offers 1.8 mA/cm² above the band gap of 3.02 eV, of which a film 500 nm thick on a mirror, with no reflection at its front, absorbs 0.4. With only the radiative loss of a perfect absorber with that gap, a film's efficiency would be 0.9%."]}, "run_times": {"this_property": ["HSE06 single point with band energies (32 atoms, 12 k-points, bands at 6 k-points): 46 s on 32 vCPUs (AMD EPYC).", "r²SCAN+rVV10 single point with independent-particle optics (32 atoms, 24 k-points, 319 bands, k·p interpolation between the k-points): 72 s on 16 vCPUs (AMD EPYC).", "r²SCAN+rVV10 single point with independent-particle optics (32 atoms, 24 k-points, 1 k-point for the optics, 96 empty bands): 32 s on 16 vCPUs (AMD EPYC).", "Together these used 52 vCPU-minutes."]}}